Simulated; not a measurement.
{"formula": "Rb3Tl3PtO8", "space_group": "R-3m", "property": "spin–orbit splittings at the band edges", "method": {"name": "r²SCAN with spin–orbit coupling", "program": "dft", "known_error": "In our tests on 11 semiconductors with no atom heavier than tellurium, r²SCAN's split-off energies were typically 5% under the measured ones (in Carrier and Wei, arXiv:cond-mat/0403409), while its gaps are usually too narrow, and its spin splittings have had only one test against measurement (Sakano et al., arXiv:1205.3005)."}, "notes": ["The bands, and so the gap, were made self-consistent with spin–orbit coupling, with no atom moved.", "The crystal has an inversion, which with time reversal keeps every level twofold, so no band's spins are split.", "Coordinates of k are in the reciprocal axes of the conventional cell.", "The remaining notes are on the crystal's structure and ground state.", "In our tests on compounds of Rh, Ir, Pd, Pt or Au with oxygen or a halogen, the gap in r²SCAN was typically 30 to 50% narrower than HSE06's, which may itself be too wide.", "With spin–orbit coupling a gap in r²SCAN is usually too narrow, so it needn't be nearer the real one than the gap without."], "values": {"r²SCAN_gap_without_the_coupling_eV": 1.34, "r²SCAN_gap_with_the_coupling_eV": 1.23, "valence_top_at": "zone-boundary point k = (0, 0, 1.5)", "conduction_bottom_at": "Γ", "valence_spin_splitting_meV": 0, "valence_spin_splitting_coefficient_α_eV_Å": 0, "conduction_spin_splitting_meV": 0, "conduction_spin_splitting_coefficient_α_eV_Å": 0}, "structure": {"cell": {"a": 6.792, "c": 19.375}, "sites": [["Rb", "9d", 0.5, 0, 0.5], ["Tl", "9e", 0.5, 0, 0], ["Pt", "3a", 0, 0, 0], ["O", "6c", 0, 0, 0.2724], ["O", "18h", 0.1473, 0.8527, 0.055]], "relaxed_in": "r²SCAN", "starting_structure": "a guess, made by putting other elements into another crystal's structure, and relaxing or resizing it with learned potentials"}, "ground_state": {"method": "r²SCAN", "program": "dft", "energy_above_hull_meV_per_atom": 1, "magnetic_order": "none"}, "notes_on_the_results": {"notes": ["Without the coupling, the valence edge at the zone-boundary point k = (0, 0, 1.5) has three levels within 251 meV. With it, the second pair of levels there lies 210 meV lower than the first, and the third 429 meV lower. The closest fit to one threefold level has a split-off energy of 264 meV, with the reverse of the coupling's sign in p orbitals. That doesn't count as a value, since without the coupling another level lies 605 meV lower, and the coupling here may be strong enough to mingle the two.", "Without the coupling, the conduction edge isn't a threefold level that lies clear of the other bands, so it gets no split-off energy."]}, "run_times": {"this_property": ["r²SCAN+SOC single point with band energies (15 atoms, 50 k-points, with a search for the band edges over many further k-points): 10 s on 16 vCPUs (AMD EPYC)."]}}